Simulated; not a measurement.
{"formula": "Y4Ni3Pt", "space_group": "Pm", "property": "relaxed structure and formation energy", "method": {"name": "r²SCAN", "program": "dft", "known_error": "On alloys and other crystals with few anions or none in our tests, it missed measured formation enthalpies by 0.05 eV per atom and volumes by 1.5% on average. Its competing phases and elements may have used one too. Put on one zero, their energies agreed within 0.13 meV per atom in nine of ten, but about one magnetic run in fifty ended in another state."}, "notes": ["A learned potential took the relaxation's first steps, and DFT finished it. No distortion of lower symmetry was looked for, except any that an order of spins or orbitals brings, so the crystal may be unstable against one.", "The values with spin–orbit coupling rest on a further run, with no atom moved. All the others leave it out.", "The hull is built from a list of measured and predicted phases of these elements, in the same method. Most of those were relaxed by a learned potential and then loosely by DFT, which in a few left the potential's cell as it was.", "In our tests the cohesive energies of 22 transition metals missed by 0.4 eV per atom on average, and a compound carries its elements' errors in proportion.", "The states at the Fermi level are averaged over about 0.1 eV.", "A label such as Y1 counts that element's sites, in the structure's order.", "The formation energy is relative to hcp Y (ferromagnetic in r²SCAN, unlike the real metal; the moments lower that metal by about 40 meV per Y atom), ferromagnetic fcc Ni and fcc Pt.", "Our list of phases has no other structure of this formula, so none was compared."], "values": {"formation_energy_eV_per_atom": -0.618, "energy_above_hull_meV_per_atom": 1, "cohesive_energy_eV_per_atom": 5.13, "band_gap_eV": 0.0, "states_at_fermi_level_per_eV_per_atom": 0.7, "unenhanced_sommerfeld_coefficient_mJ_per_K2_per_mol_of_atoms": 1.65, "density_g_per_cm3": 7.3, "volume_Å3_per_atom": 20.67, "magnetic_order": "none", "formation_energy_with_spin_orbit_eV_per_atom": -0.613, "band_gap_with_spin_orbit_eV": 0.0, "states_at_fermi_level_with_spin_orbit_per_eV_per_atom": 0.68, "dimensions_of_bonding": 3, "is_polar": true, "nearest_neighbours_Å": {"Ni–Ni": 2.51, "Ni–Pt": 2.63, "Y–Ni": 2.84}, "neighbours": {"Y1": "5 Ni at 2.85 to 3.03 Å, 2 Pt at 2.93 Å and 6 Y (2 at 3.59 and 4 at 3.61 Å)", "Y2": "5 Ni at 2.87 to 2.97 Å, 2 Pt at 2.94 Å and 8 Y at 3.57 to 3.87 Å", "Y3": "5 Ni (1 at 2.87, 2 at 2.92 and 2 at 2.93 Å), 2 Pt at 2.93 and 2.94 Å and 6 Y (2 at 3.59, 2 at 3.61 and 2 at 3.66 Å)", "Y4": "6 Ni at 2.84 to 3.04 Å, 1 Pt at 2.98 Å and 6 Y (2 at 3.57, 2 at 3.61 and 2 at 3.62 Å)", "Ni1 and Ni3": "2 Ni at 2.51 Å (113° apart) and 7 Y at 2.84 to 3.04 Å", "Ni2": "2 Pt at 2.63 Å and 7 Y at 2.89 to 3.03 Å", "Pt": "2 Ni at 2.63 Å (105° apart) and 7 Y (3 at 2.93, 3 at 2.94 and 1 at 2.98 Å)"}, "lowest_mixture_of_other_formulas": [{"formula": "YNi", "space_group": "Pnma", "share_of_atoms": 0.5, "formation_energy_eV_per_atom": -0.374, "structure_is_from": "the Materials Project"}, {"formula": "Y2NiPt", "space_group": "P2_1/m", "share_of_atoms": 0.5, "formation_energy_eV_per_atom": -0.865, "structure_is_from": "Alexandria"}], "energy_above_that_mixture_meV_per_atom": 1}, "structure": {"cell": {"a": 5.499, "b": 4.189, "c": 7.177, "beta": 89.97}, "sites": [["Y", "1a", 0, 0, 0], ["Y", "1a", 0.2354, 0, 0.5078], ["Y", "1b", 0.4976, 0.5, 0.1418], ["Y", "1b", 0.7301, 0.5, 0.6455], ["Ni", "1a", 0.4849, 0, 0.8588], ["Ni", "1a", 0.7277, 0, 0.3664], ["Ni", "1b", 0.25, 0.5, 0.7906], ["Pt", "1b", -0.002, 0.5, 0.2848]], "relaxed_in": "r²SCAN", "before_relaxation": {"source": "a calculated one from the Open Quantum Materials Database", "space_group": "Pm", "cell": {"a": 5.489, "b": 4.293, "c": 7.068, "beta": 90.16}, "sites": [["Y", "1a", 0, 0, 0], ["Y", "1a", 0.2321, 0, 0.5092], ["Y", "1b", 0.5, 0.5, 0.1401], ["Y", "1b", 0.7257, 0.5, 0.6465], ["Ni", "1a", 0.4902, 0, 0.8589], ["Ni", "1a", 0.7227, 0, 0.3656], ["Ni", "1b", 0.2395, 0.5, 0.7891], ["Pt", "1b", 0.0001, 0.5, 0.2848]]}}, "notes_on_the_results": {"notes": ["The relaxed crystal is itself among the listed phases, one from OQMD.", "No lower state came from starting with parallel or opposed spins."]}, "run_times": {"relaxation_and_ground_state": ["The learned potential PET-OMat, first guess at the structure, which DFT may not use (8 atoms): 12 s on 4 vCPUs (Intel Xeon).", "r²SCAN single point, 12 runs (8 atoms): from 19 s (200 k-points, light settings) to 47 s (200 k-points, spin-polarised, light settings) on 4 vCPUs (AMD EPYC), summing to 6.5 min.", "r²SCAN single point (8 atoms, 540 k-points): 16 s on 16 vCPUs (AMD EPYC).", "r²SCAN relaxation (8 atoms, 224 k-points, 5 steps): 16 s on 16 vCPUs (AMD EPYC).", "r²SCAN single point with band energies (8 atoms, 280 k-points, bands at 365 k-points): 23 s on 16 vCPUs (AMD EPYC).", "r²SCAN single point with density of states (8 atoms, 120 k-points, 960-point k-mesh for the density of states): 13 s on 16 vCPUs (AMD EPYC).", "r²SCAN+SOC single point with density of states (8 atoms, 120 k-points, 960-point k-mesh for the density of states): 55 s on 16 vCPUs (AMD EPYC).", "Together these used 60 vCPU-minutes."]}}